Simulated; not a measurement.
{"formula": "K2MgVBr6", "space_group": "P2_1/c", "property": "a calculation that gave no result", "of": {"calculation": "magnetocrystalline anisotropy", "settings": {"functional": "r2SCAN", "self-consistent": false}}, "method": {"name": "magnetocrystalline anisotropy, for the crystal as relaxed in r²SCAN+U+rVV10 (U = 1 eV on V)", "program": "dft"}, "notes": ["The remaining notes are on the crystal's structure and ground state.", "In our tests on five chlorides and bromides, the gap in r²SCAN with a U was up to 1.5 eV too narrow.", "r²SCAN+U+rVV10 can choose the wrong magnetic order, or give one to a crystal that really has none."], "caution": "The crystal's structure or ground state is in some doubt; see the notes after the results.", "structure": {"cell": {"a": 7.2, "b": 7.457, "c": 12.631, "beta": 124.66}, "sites": [["K", "4e", 0.274, 0.0714, 0.7502], ["Mg", "2a", 0, 0, 0], ["V", "2d", 0.5, 0, 0.5], ["Br", "4e", 0.1687, 0.0061, 0.2505], ["Br", "4e", 0.2371, 0.6991, 0.0395], ["Br", "4e", 0.3434, 0.2004, 0.0395]], "relaxed_in": "r²SCAN+U+rVV10 (U = 1 eV on V)", "starting_structure": "a calculated one from the Alexandria database"}, "ground_state": {"method": "r²SCAN+U+rVV10", "program": "dft", "energy_above_hull_meV_per_atom": 34, "magnetic_order": "ferromagnetic", "kind_of_order_is_decided_in_this_method": false}, "notes_on_the_results": {"notes": ["The anisotropy is not settled, since second variation comes out unstable, and self-consistent runs alone aren't made for an order of so low a symmetry. The finest k-mesh has 24 points, with a smearing of 0.05 eV. An unstable response may be the method's fault, or the calculated collinear order may be no minimum.", "The remaining notes are on the crystal's structure and ground state.", "The magnetic order is undecided, since the lowest states are too close to rank with confidence. The spins lie 7.2 Å or more apart and hardly couple, so they would be paramagnetic at all but the lowest temperatures.", "The gap depends on the order: in r²SCAN+U+rVV10 and on the same k-points, another state, with opposed spins and no net moment, has a gap that is 0.14 eV wider."]}, "run_times": {"this_calculation": ["r²SCAN single point with force-theorem magnetic anisotropy, stopped by an error, 3 runs (20 atoms, 24 k-points, spin-polarised): 77 s to 5.5 min each on 16 vCPUs (Intel Xeon), summing to 8.1 min.", "r²SCAN single point (20 atoms, 24 k-points, spin-polarised): 21 s on 16 vCPUs (Intel Xeon).", "pymatgen, Ewald sums of magnetic dipoles: 2 s on 4 vCPUs (AMD EPYC).", "Together these used 2.3 vCPU-hours."]}}